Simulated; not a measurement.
{"formula": "CoRuGaAl", "space_group": "F-43m", "property": "Bader charges", "method": {"name": "r²SCAN, with Bader's analysis of the density", "program": "our DFT code", "known_error": "In our tests on over 100 crystals, our DFT code's and VASP's mean charges of an element differed by 0.01 e in the median, and by about 0.3 e at most, in perchlorates, where our DFT code's match a calculation with all the electrons."}, "notes": ["A Bader charge is not an oxidation state: in a salt it's usually smaller, and in an alloy it also counts how the atoms share the space.", "Our own script averages the atoms' charges, and gives any maximum of the density on a bond between two like atoms of a non-metal or metalloid to those atoms.", "Electrons between the atoms, as in an electride, count as an atom's unless the density has a maximum there.", "The remaining notes are on the crystal's structure and ground state.", "r²SCAN puts the magnetic metals Cr, Fe and Co too low in energy beside many of their compounds, so one that has been made can seem unstable, most of all where that element is among its competing phases."], "caution": "The crystal's structure or ground state is in some doubt; see the notes after the results.", "values": {"mean_charges_e": {"Co": -0.64, "Ru": -1.77, "Ga": 0.4, "Al": 2.01}, "mean_basin_volumes_Å3": {"Co": 13.6, "Ru": 20.1, "Ga": 11.2, "Al": 5.2}}, "structure": {"cell": {"a": 5.854}, "sites": [["Co", "4a", 0, 0, 0], ["Ru", "4b", 0.5, 0.5, 0.5], ["Ga", "4c", 0.25, 0.25, 0.25], ["Al", "4d", 0.75, 0.75, 0.75]], "relaxed_in": "r²SCAN", "starting_structure": "a calculated one from the Alexandria database"}, "ground_state": {"method": "r²SCAN", "program": "our DFT code", "energy_above_hull_meV_per_atom": 32, "magnetic_order": "antiferromagnetic"}, "notes_on_the_results": {"notes": ["The remaining notes are on the crystal's structure and ground state.", "Only some starts reach its moments, and DFT often gives such a metal moments that the real one lacks, so this one's may not be real."]}, "run_times": {"this_property": ["Our DFT code, r²SCAN single point with Bader charges (8 atoms, 2,048 k-points, spin-polarised): 42 s on 16 vCPUs (AMD EPYC)."]}}